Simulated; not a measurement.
{"formula": "ZnTe", "space_group": "P6_3mc", "property": "point defect", "of": {"defect": "Li on Zn's site"}, "method": {"name": "HSE06 supercell at one k-point, with the atoms held where r²SCAN+rVV10 left them after a search in PBEsol, and corrected for its size", "program": "VASP 6.6.1, with our DFT code for the band gap and the permittivities, and pydefect 0.10.1 for the correction", "known_error": "Only two deep acceptors' levels were checked, which were 0.06 and 0.13 eV deeper than measured."}, "notes": ["Charges from +1 to −1 were calculated, in a supercell of 48 atoms whose images lie 11.1 Å apart. There, at one mean-value k-point, away from Γ, VASP relaxed eight defect structures with PBEsol, and then, with r²SCAN+rVV10, the best at each charge that the defect held. A relaxation stops, often at its first step in the second functional, once it is predicted to gain under 4 meV more in the first or 8 meV in the second, and that gain is counted. One that runs out of steps may have up to 50 meV left. The size correction (after Kumagai and Oba) uses a static permittivity of 9.8 to 10.3 by axis.", "Only the nearest neighbours are listed, so longer bonds may be left out.", "A shallow level's depth isn't the hybrid's own, since the model takes its mass and permittivity from the study in r²SCAN.", "The remaining notes are on the crystal's structure and ground state.", "A real form can lie above another if it is made at high pressure or temperature. DFT can also misrank two forms, as r²SCAN puts rutile above anatase, and hcp Co above bcc.", "The gap in r²SCAN+rVV10 is typically 20 to 30% too narrow, by our tests.", "With spin–orbit coupling a gap in r²SCAN+rVV10 is usually too narrow, so it needn't be nearer the real one than the gap without."], "caution": "Some of these results are doubtful; see the notes after them.", "values": {"host_band_gap_eV": 2.34, "stable_charges": [0, -1], "transition_levels": [{"charges": "0/-1", "above_valence_band_eV": 0.09, "below_conduction_band_eV": 2.26, "kind": "shallow acceptor"}]}, "measured": ["Measured on ZnTe (F-43m): defect level above the valence band 60.5 meV (for Li, acceptor).", "Measured on ZnTe (F-43m): defect level above the valence band 58 meV (for Li, acceptor, cation site)."], "structure": {"cell": {"a": 4.288, "c": 7.065}, "sites": [["Zn", "2b", "1/3", "2/3", 0], ["Te", "2b", "1/3", "2/3", 0.3732]], "relaxed_in": "r²SCAN+rVV10", "starting_structure": "a measured one from the Crystallography Open Database"}, "ground_state": {"method": "r²SCAN+rVV10", "program": "our DFT code", "energy_above_hull_meV_per_atom": 6, "magnetic_order": "none"}, "notes_on_the_results": {"notes": ["VASP then ran HSE06 on two of the defect's structures and on the perfect cell, with the atoms held. Those are the states that were stable in r²SCAN or might become so, and the hybrid hasn't tested any other charge. The valence-band top is the perfect cell's highest level, moved by r²SCAN's step from its k-point to the true top, and the gap of 2.3 eV is HSE06's by our DFT code. These values leave out spin–orbit coupling, which narrows the ground state's gap by 0.28 eV.", "As the Fermi level rises through the gap, the defect's charge goes from 0 to −1. (0/−1) is shallow: no deeper state of its hole was found, and a hydrogen-like model with a calculated band mass of 0.64 free-electron masses binds it by roughly 0.087 eV. No positive state was found to be stable in the gap.", "Counting from the valence-band top, the study from r²SCAN+rVV10's energies, in the same gap, has (0/−1) shallow, about 0.087 eV from the valence-band top by a hydrogen-like model.", "At a charge of −1, it has 4 Te at 2.66 Å, where Zn had 4 Te at 2.63 Å.", "In HSE06 some of the charge is in a band at a charge of 0, so that state is left out.", "These further numbers aren't settled. A state at a charge of 0 isn't counted, since some of the charge is in a band. If it is counted, then by HSE06's own states, at 0 and −1, (0/−1) lies 0.06 eV above the valence-band top. The energy of so spread a hole depends on the cell. At its one k-point, the perfect crystal's highest filled level lies 0.26 eV below the valence-band top, and the hole gains up to 0.10 eV by exchange with itself.", "The remaining notes are on the crystal's structure and ground state.", "The crystal lies 6 meV per atom above another structure of this formula, a measured one (COD 1540181) in space group F-43m."]}, "run_times": {"this_property": ["Our DFT code, r²SCAN single point, 2 runs (4 atoms): 5 s (108 k-points) and 8 s (486 k-points) on 4 vCPUs (AMD EPYC).", "Our DFT code, r²SCAN single point with band energies, 3 runs (4 atoms): from 5 s (108 k-points, bands at 3 k-points) to 9 s (108 k-points, bands at 64 k-points) on 4 vCPUs (AMD EPYC), summing to 21 s.", "Our DFT code, HSE06 single point with band energies (4 atoms, 108 k-points, bands at 2 k-points): 36 s on 16 vCPUs (AMD EPYC).", "Our DFT code, r²SCAN DFPT Γ-point phonons, permittivity and Born charges with their ground state (4 atoms, 196 k-points, 600-point k-mesh for the density and further k-points of its own for the field's response): 79 s on 4 vCPUs (AMD EPYC).", "pydefect, finite-size charge corrections, 8 runs: 2 to 3 s each on 4 vCPUs (AMD EPYC), summing to 17 s.", "Its runs, timed or not, include those on the perfect crystal, and the semilocal search for the defect's structures."]}}